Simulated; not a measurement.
{"formula": "Rb3Ce3PuS8", "space_group": "R-3m", "property": "band gap", "method": {"name": "HSE06, without phonons or spin–orbit coupling", "program": "dft", "known_error": "We have no test on such magnets, and in our tests on four magnetic dioxides of actinides HSE06 missed the measured gap by 0.3 eV on average."}, "notes": ["HSE06 with spin–orbit coupling isn't set up here for magnets.", "Spin–orbit coupling, which is left out, splits a partly filled f shell, and may change this gap markedly.", "Coordinates of k are in the reciprocal axes of the conventional cell.", "The remaining notes are on the crystal's structure and ground state.", "r²SCAN leaves the 4f electron of trivalent Ce at the Fermi level, which can make an insulator a metal. A partly filled 4f shell has several states in r²SCAN, and a calculation can end in one that is up to 0.1 eV per atom above the lowest.", "A partly filled 5f shell has several states in r²SCAN, and a calculation can end in one that is up to 0.1 eV per atom above the lowest, with another gap and another ranking of the magnetic orders.", "r²SCAN+rVV10 can give a metal moments that are too large, or that the real one lacks, and can choose the wrong order."], "caution": "The crystal's structure or ground state is in some doubt; see the notes after the results.", "structure": {"cell": {"a": 8.329, "c": 22.984}, "sites": [["Rb", "9d", 0.5, 0, 0.5], ["Ce", "9e", 0.5, 0, 0], ["Pu", "3a", 0, 0, 0], ["S", "6c", 0, 0, 0.2676], ["S", "18h", 0.1638, 0.8362, 0.0632]], "relaxed_in": "r²SCAN+rVV10", "starting_structure": "a calculated one from the Alexandria database"}, "values": {"band_gap_eV": 1.18, "gap_type": "direct", "valence_top_at": "zone-boundary point k = (0, 0, 1.5)", "conduction_bottom_at": "zone-boundary point k = (0, 0, 1.5)", "least_direct_gap_eV": 1.18, "band_gap_with_spin_orbit_eV": null}, "ground_state": {"method": "r²SCAN+rVV10", "program": "dft", "energy_above_hull_meV_per_atom": 13, "band_gap_eV": 0.0, "magnetic_order": "ferromagnetic", "kind_of_order_is_decided_in_this_method": false}, "notes_on_the_results": {"notes": ["Both edges belong to the majority spin.", "The valence bands are as high at the zone-boundary point k = (0, 0.5, 1), to within 0.01 eV.", "The structure was relaxed as a metal's, since r²SCAN+rVV10 leaves it no gap.", "The remaining notes are on the crystal's structure and ground state.", "The ground state's moments on plutonium are the spins alone, without the orbital moments that spin–orbit coupling brings. The real moments on plutonium, and their order, may be quite different, or they may vanish.", "The magnetic order is undecided, since the lowest states are too close to rank with confidence.", "The ground state's Fermi level lies less than 0.1 eV below a gap of about 0.5 eV, with 1 hole between them for every 15 atoms. r²SCAN puts the filled 5f levels of plutonium too high and the empty ones too low, which can close a gap, and then makes its magnetic order unreliable.", "A further run with spin–orbit coupling ended with markedly other moments than the ground state's, which may or may not be the coupling's doing."]}, "run_times": {"this_property": ["HSE06 single point with band energies (15 atoms, 36 k-points, bands at 7 k-points, spin-polarised): 38 min on 32 vCPUs (Intel Xeon).", "PBEsol+U single point, 2 runs (15 atoms, 6 k-points, spin-polarised): 39 s to 12 min each on 4 vCPUs (Intel Xeon).", "PBEsol+U search for the lowest filling of the orbitals (15 atoms, 6 k-points, spin-polarised, light settings): 2.4 min on 4 vCPUs (Intel Xeon).", "HSE06 single point with band energies, with its SCF unconverged, 2 runs (15 atoms, 36 k-points, bands at 7 k-points, spin-polarised): 4.2 to 5.5 min each on 32 vCPUs (Intel Xeon).", "Together these used 26 vCPU-hours."]}}